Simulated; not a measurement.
{"formula": "Mg3N2", "space_group": "R-3c", "property": "large polarons", "method": {"name": "r²SCAN, by Fröhlich's model and Feynman's solution of it, from the band masses, the Born charges and the vibrations at Γ", "program": "dft", "known_error": "In our tests on six simple semiconductors and halides, the electrons' coupling lay within 20% of the value that follows from measurements in five (listed by Devreese, arXiv:cond-mat/0004497) and was half of it in CuCl (whose measured phonon we took from memory), and holes, edges of d or f bands and compounds of Pb, Bi or Po weren't tested."}, "notes": ["Masses are in electron masses, at the polar phonons' energy from each band edge, and α is the Fröhlich coupling. The model leaves out short-range forces, which can trap a carrier whatever its α.", "Here k is in the reciprocal vectors of the cell that is given.", "The remaining notes are on the crystal's structure and ground state.", "The gap in r²SCAN is typically 20 to 30% too narrow, by our tests."], "caution": "The crystal's structure or ground state is in some doubt; see the notes after the results.", "values": {"electron_frohlich_coupling": 0.606, "electron_polaron_binding_meV": 48, "electron_polaron_mass_m_e": 0.24, "hole_frohlich_coupling": 1.47, "hole_polaron_binding_meV": 120, "hole_polaron_mass_m_e": null, "mean_longitudinal_polar_phonon_meV": 78}, "structure": {"cell": {"a": 5.386, "c": 14.277}, "sites": [["Mg", "18e", 0.2988, 0, 0.25], ["N", "12c", 0, 0, 0.1449]], "relaxed_in": "r²SCAN", "starting_structure": "a calculated one from the Alexandria database"}, "ground_state": {"method": "r²SCAN", "program": "dft", "energy_above_hull_meV_per_atom": 56, "magnetic_order": "none"}, "notes_on_the_results": {"notes": ["ε∞ is 5.40 and ε₀ is 11.8, and 1/ε∞ − 1/ε₀, as a mean over directions, is 0.0997. The longitudinal polar modes that screen most lie at about 81 meV.", "Electrons, at Γ: the conductivity mass is 0.21, and α uses ⟨√m⟩² = 0.21. Summed over the polar modes, α is 0.61, and with a mean phonon of 78 meV the length √(ħ/2mω) is 15.3 Å. The polaron is bound by 47.7 meV, and its mass is 0.24.", "Holes, at Γ: the conductivity mass is 0.99, and α uses ⟨√m⟩² = 1.3. Summed over the polar modes, α is 1.47, and with a mean phonon of 80 meV the length √(ħ/2mω) is 6.1 Å. The polaron is bound by 120 meV, and its mass is 1.6. With the band's anisotropy, the coupling adds to the polaron's mass, to first order, as α = 2.65 would in a round band. By direction and band, the masses run from about 0.16 to 4.8 or more, so one mass stands for them only roughly. The band is no ellipsoid, and by a rough estimate its warping could change the polaron's mass by over a fifth. So the polaron's mass counts as no value. Another valley at a point near k = (0.29, 0.29, 0), 0.13 eV further from the gap, is left out.", "Each band within 0.12 eV of an edge is calculated out to 0.4 Å⁻¹ from it, and interpolated smoothly between the calculated directions. The conductivity mass is from the carriers' mean squared speed in those bands, by Boltzmann's weights. Their kT is set to two fifths of the phonons' energy, so that a parabolic band's current would be carried at that energy.", "For the coupling and the range of masses, a band is taken as a parabola in each direction, which understates α and the polaron's mass where it flattens further out. Where it doesn't reach the phonons' energy, the parabola is fitted where it comes nearest to that, and is rough. In the coupling, a split-off band counts by its Boltzmann factor at 300 K, or is left out if it's over 0.04 eV away and flat in some direction. A polaron's mass is the conductivity mass times the factor that Feynman's whole solution gives for the ellipsoid that best fits its band.", "The remaining notes are on the crystal's structure and ground state.", "The crystal lies 56 meV per atom above another structure of this formula, one from the Materials Project in space group Ia-3."]}, "run_times": {"this_property": ["r²SCAN DFPT Γ-point phonons, permittivity and Born charges with their ground state (10 atoms, 5×5×5 k-mesh, 7×7×7 k-mesh for the density and further k-points of its own for the field's response): 24 s on 16 vCPUs (AMD EPYC).", "r²SCAN single point with band energies, 4 runs (10 atoms, 108 k-points): from 5 s (bands at 23 k-points) to 8 s (bands at 56 k-points) on 4 vCPUs (AMD EPYC), summing to 24 s.", "r²SCAN single point with band energies, 5 runs (10 atoms, 108 k-points): from 7 s (bands at 23 k-points) to 16 s (bands at 169 k-points) on 4 vCPUs (Intel Xeon), summing to 49 s.", "Together these used 11 vCPU-minutes."]}}